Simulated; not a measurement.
{"formula": "Pt2NiSn", "space_group": "P4/mmm", "property": "magnetic moments under pressure", "method": {"name": "r²SCAN, from cells of slightly less and more volume with the shape and atoms relaxed, at 0 K", "program": "dft", "known_error": "In our tests of r²SCAN on three strongly magnetic metals, the net moment's fall with pressure was within 12% of the measured one in two of them, but three times too small in YFe₂, and in 29 crystals whose d ln m/d ln V was 1 or more, another meta-GGA found no magnetic order in half, and typically differed by a factor of two in the rest."}, "notes": ["The values leave out spin–orbit coupling."], "caution": "The crystal's structure or ground state is in some doubt; see the notes after the results.", "values": {"log_moment_slope_with_log_volume": 3.58, "hydrostatic_bulk_modulus_GPa": 206}, "structure": {"cell": {"a": 3.947, "c": 3.898}, "sites": [["Pt", "2e", 0, 0.5, 0.5], ["Ni", "1a", 0, 0, 0], ["Sn", "1c", 0.5, 0.5, 0]], "relaxed_in": "r²SCAN", "starting_structure": "a calculated one from the Open Quantum Materials Database"}, "ground_state": {"method": "r²SCAN", "program": "dft", "energy_above_hull_meV_per_atom": 20, "magnetic_order": "antiferromagnetic"}, "notes_on_the_results": {"notes": ["With 2% less and more volume (steps of 0.02 in ln V), and the shape and atoms relaxed, in the same magnetic order, the pressure changes by +4.33 and −3.90 GPa, which is a bulk modulus of 206 GPa. Each 1% of volume changes a by 0.35% and c by 0.31%.", "The integral of the spin density's size, which is 0.16 μB per atom, changes by −7.32% when squeezed and by +7.00% when stretched, so d ln m/d ln V is 3.58.", "The remaining notes are on the crystal's structure and ground state.", "Only some starts reach its moments, and DFT often gives such a metal moments that the real one lacks, so this one's may not be real."]}, "run_times": {"this_property": ["r²SCAN relaxation in a fixed cell, 5 runs (8 atoms, 9×9×9 k-mesh, spin-polarised, 1 step): 9 to 14 s each on 16 vCPUs (AMD EPYC), summing to 55 s."]}}